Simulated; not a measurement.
{"material": "amorphous Al₅₆Zr₃₉Ti₅ oxide", "nominal_atomic_percent": {"Al": 20.59, "O": 63.24, "Ti": 1.84, "Zr": 14.34}, "how_its_cells_were_made": "The learned potential PET-MAD-S 1.6 cooled 6 melts of about 99 atoms (starting temperature 3500 to 4100 K) at 78 to 91 K/ps, with its pressure corrected to DFT's, to 45% of their starting temperature, and then to 300 K in a few ps. VASP, in r²SCAN+rVV10 without spin, then relaxed each glass's atoms and volume at 0 K. Springs kept the hot anions from pairing. So fast a quench leaves more disorder than a real glass has, and the composition may really crystallise or unmix.", "cell": "Number 3 of 6. One cell's values scatter about the glass's.", "atoms_in_the_cell": {"Al": 20, "O": 62, "Ti": 2, "Zr": 14}, "structure": {"method": "A learned potential's quench, last relaxed in r²SCAN+rVV10 by our DFT code.", "cubic_cell_side_angstrom": 10.379, "positions_angstrom": {"Al": [[5.58, 0.42, 6.95], [7.93, 6.78, 9.04], [3.24, 4.64, 2.31], [4.74, 4.7, 5.65], [0.93, 6.28, 4.09], [10.19, 7.05, 1.06], [1.97, 3.73, 5.02], [5.63, 2.36, 1.79], [8.97, 9.82, 1.05], [7.23, 3.83, 3.78], [6.34, 8.39, 0.76], [4.75, 10.06, 4.24], [0.12, 8.48, 8.9], [9.25, 3.67, 5.25], [1.5, 2.61, 1.08], [4.34, 2.26, 4.16], [8.88, 2.5, 1.99], [2.48, 0.62, 5.79], [1.2, 1.0, 8.59], [7.07, 8.45, 6.33]], "O": [[2.09, 7.55, 3.61], [6.05, 3.69, 0.56], [7.72, 4.6, 5.37], [5.7, 2.12, 7.76], [9.06, 3.53, 3.53], [3.97, 4.78, 9.02], [2.17, 4.24, 0.93], [5.62, 9.37, 5.74], [7.16, 5.09, 8.95], [6.99, 5.21, 2.57], [8.0, 2.49, 8.78], [10.36, 2.04, 7.66], [0.24, 1.98, 2.22], [4.45, 1.09, 5.64], [1.91, 6.43, 5.83], [4.25, 7.2, 7.23], [10.03, 6.75, 2.77], [2.45, 1.5, 7.37], [9.95, 6.86, 5.2], [0.46, 4.25, 5.64], [10.09, 8.67, 0.25], [3.85, 7.17, 9.7], [5.53, 4.84, 7.16], [7.2, 8.11, 2.32], [6.39, 6.84, 10.29], [5.61, 3.44, 4.77], [2.65, 9.28, 6.63], [2.92, 9.97, 4.32], [4.91, 10.07, 8.49], [4.6, 8.39, 3.5], [8.4, 2.25, 5.96], [8.94, 6.3, 0.1], [7.33, 0.04, 7.49], [3.4, 2.15, 9.77], [2.25, 10.08, 9.46], [2.02, 4.82, 3.61], [7.54, 9.38, 10.33], [8.56, 9.23, 5.59], [2.46, 2.12, 4.47], [3.28, 3.92, 6.17], [4.57, 6.15, 4.77], [0.78, 2.09, 9.97], [0.01, 10.03, 8.13], [4.33, 3.33, 2.64], [8.9, 3.76, 0.66], [6.77, 7.44, 7.79], [5.58, 1.15, 0.48], [8.55, 1.11, 0.73], [7.16, 2.45, 2.62], [4.68, 9.02, 0.91], [7.12, 7.32, 4.85], [2.62, 1.54, 1.86], [5.05, 0.97, 3.11], [9.65, 9.68, 2.74], [0.61, 0.47, 5.23], [2.1, 9.58, 1.71], [9.36, 7.37, 8.09], [1.48, 7.39, 8.51], [1.04, 4.75, 8.59], [9.14, 4.58, 7.47], [1.58, 6.84, 0.91], [4.19, 6.1, 2.04]], "Ti": [[7.32, 4.86, 0.59], [5.25, 6.26, 8.54]], "Zr": [[8.83, 8.06, 3.92], [9.82, 3.38, 9.07], [3.28, 7.79, 5.3], [7.02, 0.87, 9.48], [1.26, 0.41, 3.14], [7.24, 3.73, 7.23], [5.9, 6.74, 3.34], [3.86, 2.92, 8.06], [9.35, 0.56, 6.53], [2.34, 5.72, 9.75], [3.13, 7.89, 1.87], [0.26, 6.05, 7.03], [3.59, 0.44, 0.5], [3.4, 8.74, 8.4]]}}, "density": {"method": "The volume that VASP's r²SCAN+rVV10 gave after the learned potential's quench.", "known_error": "It was 4% from the measured density (root mean square) in 45 oxide glasses and dense films.", "g_per_cm3": 4.31}, "thermal_conductivity": {"method": "Calculated by the harmonic theory of Allen and Feldman, in r²SCAN+rVV10 without spin, by our plane-wave PAW DFT code. That relaxed the cell's atoms again at its volume, to 0.003 eV/Å, and found its force constants by perturbation theory, at 500 eV and Γ. They were interpolated to 4×4×4 wavevectors, with the long-ranged forces of the Born charges. A mode's diffusivity sums its couplings to the others by the heat flux, and we gave that sum's delta function a Gaussian's standard deviation of 1.4 meV, which is four spacings of the lower half of the modes. The modes have Bose–Einstein statistics, and the structure is frozen at every temperature. Anharmonicity, the long free paths of sound waves, any electrons' heat and a film's interfaces are left out.", "known_error": "It usually reads low, and it failed its check on films. For about 55 bulk oxide glasses at room temperature, it gave a median 0.8 of the measured value, and 0.65 to 1.1 for eight in ten. About a quarter of those were measured as diffusivities, which we multiplied by our own heat capacities. For 19 oxide and nitride films the median was 0.8 too, but that range was 0.5 to 1.6, and it predicted the changes between one laboratory's films no better than assuming none. In–Zn and In–Ga–Zn oxides read 0.45 to 0.75, and no oxide of Hf or Zr could be checked. Other temperatures are nearly unchecked, and the cold values can be much lower still, as Si₃N₄'s was at 100 K.", "at_300_k_w_per_m_k": 1.16, "along_x_y_and_z_at_300_k_w_per_m_k": [1.15, 1.14, 1.17], "by_temperature_w_per_m_k": {"100 K": 0.487, "150 K": 0.731, "200 K": 0.918, "250 K": 1.06, "300 K": 1.16, "400 K": 1.28, "500 K": 1.36, "600 K": 1.4}}, "dielectric_response": {"method": "Perturbation theory in r²SCAN+rVV10 by our DFT code, on a shifted 2×2×2 mesh, with the ions' part from the harmonic modes at Γ. One soft mode can dominate that part in a cell.", "known_error": "These weren't themselves checked against measurements. In 356 oxide cells both constants were a median 2% above those of a method in VASP, whose static constant erred by about 25% against measured oxides. That one was 1.6 to 1.8 times too high for five of nine films with much La or Zr, and only 0.4 to 0.6 of the four highest measured constants, those of Nb₂O₅, SrTa₂O₆, LaLuO₃ and a bismuth borate.", "electronic_dielectric_constant": 3.85, "static_dielectric_constant": 17.1, "mean_born_charges_e": {"Al": 2.93, "O": -2.22, "Ti": 4.51, "Zr": 5.02}}, "run_times": ["r²SCAN+rVV10 relaxation, perturbation theory with a field and Allen–Feldman sums in our DFT code (98 atoms): 408 s on 16 vCPUs (AMD EPYC)."]}